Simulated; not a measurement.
{"series": "La in place of the oxide's cation, in a stack of monoclinic HfO₂(010) between Mo(110) electrodes with 5.6 more O per nm², by its depth", "what_changes": "its depth", "about": "These values are gathered from the members' own records, and the series may have further members that aren't given here. A pair of members is compared in the methods that have both. The methods disagree on it if two put it in opposite orders, each by more than any stated margin, and it's otherwise too close to tell if one is within that margin. Signs are counted likewise. A percentage is null where the mean size is within the margin. Agreement between methods doesn't show that they're right.", "quantities": [{"quantity": "the formation energy at the electrode's Fermi level, with atoms from their elements, in eV", "methods_and_checks": ["Plane-wave PAW DFT, with waves that fade out about a cutoff of 510 eV and end at 561, a shifted 2×2×1 k-mesh and 0.2 eV of Gaussian smearing, extrapolated to none. The meta-GGA r²SCAN relaxed all the atoms, and so did the screened hybrid HSE06 for a defect that was put over 3.5 Å into the oxide. The other values, with the meta-GGA LAK's and the GGA PBEsol's, are single points on r²SCAN's structures. Each functional's last run had a search for lower electronic states, and a free spin unless a note says otherwise. A hybrid gives the oxide the widest gap of these, and is the least suited to the metal. Against 10 measured barriers for electrons, in stacks with stoichiometric interfaces, HSE06 was 1.34 eV off on average (42% of their size), mostly too low. That failed our check, as it did no better between like cases than predicting no change. Against 8 measured barriers for electrons, in stacks with oxidised interfaces, HSE06 was 0.80 eV off on average (25% of their size), mostly too low. That failed our check, as it did no better between like cases than predicting no change. A defect's shift of the barrier had the measured sign in 9 of 9 cases in HSE06, as a median over sites, though 7 of those medians were under 0.1 eV. No formation energy or size of a shift was checked. The cell is neutral, so any charge on the defect comes from the electrodes, whose Fermi level sets it. Every value is for this cell's 9.4 × 10¹³ defects per cm², with no correction to a lone defect. Inside the oxide that density favours smaller charges, lowers a positive defect's levels and raises a negative one's. No value has vibrations or temperature."], "members": [{"member": "5.3 Å from the electrode's outer plane at interface 1, in the monoclinic HfO₂, where Hf109 had seven O", "note": "Its charge state is −1 in HSE06, LAK and r²SCAN.", "HSE06": 1.02, "LAK": 1.58, "r²SCAN": 1.12}, {"member": "8.0 Å from the electrode's outer plane at interface 1, in the monoclinic HfO₂, where Hf133 had seven O", "note": "Its charge state is −1 in HSE06, LAK and r²SCAN.", "HSE06": 1.11, "LAK": 1.63, "r²SCAN": 1.19}, {"member": "10.6 Å from the electrode's outer plane at interface 2, in the monoclinic HfO₂, where Hf161 had seven O", "note": "Its charge state is −1 in HSE06, LAK and r²SCAN.", "HSE06": 1.14, "LAK": 1.66, "r²SCAN": 1.23}], "agreement": {"margin": 0.05, "all methods": {"on_each_member's_sign": {"agree": 3, "disagree": 0}, "on_each_pair's_order": {"agree": 1, "disagree": 0, "too_close_to_tell": 2}}, "LAK against HSE06": {"on_each_member's_sign": {"agree": 3, "disagree": 0}, "on_each_pair's_order": {"agree": 1, "disagree": 0, "too_close_to_tell": 2}, "mean_difference": 0.533, "mean_absolute_difference_as_percent_of_the_mean_size": 48.9, "mean_absolute_difference_in_changes_between_members_as_percent_of_their_mean_size": 33.3}, "r²SCAN against HSE06": {"on_each_member's_sign": {"agree": 3, "disagree": 0}, "on_each_pair's_order": {"agree": 2, "disagree": 0, "too_close_to_tell": 1}, "mean_difference": 0.09, "mean_absolute_difference_as_percent_of_the_mean_size": 8.3, "mean_absolute_difference_in_changes_between_members_as_percent_of_their_mean_size": 16.7}}}]}